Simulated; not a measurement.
{"formula": "PbHo2S4", "space_group": "Pnma", "property": "electric field gradients and quadrupole couplings", "method": {"name": "r²SCAN", "program": "our DFT code", "known_error": "In our tests on 74 crystals, 83 quadrupole couplings of various elements lay typically 10% from the measured ones, and within 25% four times in five, though small ones can be far off."}, "notes": ["The gradients are for atoms at rest. Vzz is the tensor's principal value of largest size. A coupling is the size of eQVzz/h, for the isotope's tabulated quadrupole moment Q (Stone, IAEA, INDC(NDS)-0833, 2021). A site's number counts its element's sites in the structure's order.", "Spin–orbit coupling is left out, which can move the gradients at and beside Pb. In our tests it moved some heavy elements' by next to nothing, and Bi's in Bi₂Se₃ by over half.", "We haven't compared a gradient at Pb with measurement, so the known error doesn't cover it.", "Any hyperfine field from the 4f moments of Ho is left out.", "The remaining notes are on the crystal's structure and ground state.", "Ho is calculated as trivalent, with its 4f electrons held in the core, so their moment and levels are left out. Its PAW file is pslibrary's, regenerated with an added f projector that was set by agreement with VASP.", "The gap in r²SCAN is usually too narrow, but the 4f levels that are left out, above all Pr's and Tb's, can really lie inside a wide gap, and make the real one narrower still.", "With spin–orbit coupling a gap in r²SCAN is usually too narrow, so it needn't be nearer the real one than the gap without.", "The ground state's values with spin–orbit coupling are our DFT code's without it, plus the changes that VASP finds in r²SCAN, since our DFT code can't add it with our PAW files that hold 4f electrons in the core."], "caution": "The crystal's structure or ground state is in some doubt; see the notes after the results.", "structure": {"cell": {"a": 12.013, "b": 3.957, "c": 14.354}, "sites": [["Pb", "4c", 0.2238, 0.25, 0.1627], ["Ho", "4c", 0.0615, 0.25, 0.3911], ["Ho", "4c", 0.0833, 0.25, 0.8991], ["S", "4c", 0.0873, 0.25, 0.5772], ["S", "4c", 0.2937, 0.25, 0.8292], ["S", "4c", 0.3727, 0.25, 0.5268], ["S", "4c", 0.4842, 0.25, 0.2879]], "relaxed_in": "r²SCAN", "starting_structure": "a calculated one from the Materials Project"}, "values": {"sites": {"Pb": {"Vzz_1e21_V_per_m2": -6.25, "asymmetry": 0.36}, "Ho1": {"Vzz_1e21_V_per_m2": null}, "Ho2": {"Vzz_1e21_V_per_m2": null}, "S1": {"Vzz_1e21_V_per_m2": -2.39, "asymmetry": 0.25, "Vzz_axis": "at 32° to its shortest bond (to Ho)", "isotope": "33S", "quadrupole_coupling_size_MHz": 4.02, "highest_NQR_line_MHz": 2.03}, "S2": {"Vzz_1e21_V_per_m2": -3.26, "asymmetry": 0.6, "Vzz_axis": "towards a neighbouring Ho", "isotope": "33S", "quadrupole_coupling_size_MHz": 5.47, "highest_NQR_line_MHz": 2.89}, "S3": {"Vzz_1e21_V_per_m2": -3.63, "asymmetry": 0.21, "Vzz_axis": "towards a neighbouring Ho", "isotope": "33S", "quadrupole_coupling_size_MHz": 6.09, "highest_NQR_line_MHz": 3.07}, "S4": {"Vzz_1e21_V_per_m2": 4.34, "asymmetry": 0.53, "Vzz_axis": "towards a neighbouring Pb", "isotope": "33S", "quadrupole_coupling_size_MHz": 7.29, "highest_NQR_line_MHz": 3.81}}}, "ground_state": {"method": "r²SCAN", "program": "our DFT code", "energy_above_hull_meV_per_atom": 0, "magnetic_order_without_4f_moments": "none"}, "notes_on_the_results": {"notes": ["In 10²¹ V/m², Vzz comes out as +6.73 (asymmetry 0.66) at Ho1 and +2.15 (asymmetry 0.58) at Ho2. That isn't given as a value, since the 4f electrons are frozen as a round shell, which leaves out their own gradient.", "By Löwdin's projections, S2's p orbital along the axis of Vzz holds 1.64 electrons, and the two across it 1.59 each on average; S3's p orbital along the axis of Vzz holds 1.66 electrons, and the two across it 1.57 each on average; S4's p orbital along the axis of Vzz holds 1.55 electrons, and the two across it 1.63 each on average. These counts move charge from anions to cations, so they compare only between sites with like neighbours, and to about 0.03 electron. In our tests an imbalance of under 0.2 electron followed the gradient poorly.", "The remaining notes are on the crystal's structure and ground state.", "The ground state's band edges weren't searched for again with spin–orbit coupling, so its gap with that may be too wide."]}, "run_times": {"this_property": ["Our DFT code, r²SCAN single point with electric field gradients (28 atoms, 56 k-points): 22 s on 16 vCPUs (AMD EPYC).", "Our DFT code, r²SCAN single point (28 atoms, 56 k-points): 32 s on 16 vCPUs (AMD EPYC).", "Together these used 14 vCPU-minutes."]}}